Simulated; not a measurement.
{"formula": "Zr3TiN4", "space_group": "Pm-3m", "property": "surface energy and work function", "of": {"face": "(1 0 0)", "terminations": ["ZrTiN2, with Zr2N2 at 2.26 Å beneath it as cut", "Zr2N2, with ZrTiN2 at 2.26 Å beneath it as cut"]}, "method": {"name": "r²SCAN on a slab", "program": "dft", "known_error": "In our r²SCAN tests on four faces of Fe and Ni, work functions were 0.25 to 1.0 eV too low, and Fe's mean surface energy matched measurement; other magnets' are untested."}, "notes": ["The slab was started in the crystal's magnetic order, and no other was tried at the face.", "The surface stress is rough: in our test on one face of a metal, it went from 0.8 to 1.9 N/m with the mesh and the thickness.", "The cut breaks 19.6 Zr–Ti (3.19 Å), 19.6 Zr–Zr (3.19 Å), 14.7 Zr–N (2.26 Å) and 4.9 Ti–N (2.26 Å) bonds per nm², for the two new faces together.", "The slab's two sides differ, so its energy and stress are their means, and any pair of numbers is in the order of the terminations.", "The slab is bare and stoichiometric. A learned potential (PET-OMat) chose its cut and starting positions, from which r²SCAN relaxed it, with its middle held. A reconstruction may have been missed, and no other thickness was tried."], "caution": "The crystal's structure or ground state is in some doubt; see the notes after the results.", "values": {"mean_surface_energy_J_per_m2": 1.53, "work_function_eV": [2.38, 2.02], "mean_tensile_surface_stress_averaged_over_directions_N_per_m": 3.3, "outer_atoms_move_out_from_slab_middle_A": [{"Zr": -0.07, "Ti": -0.23, "N": 0.02}, {"Zr": -0.12, "N": 0.04}]}, "structure": {"cell": {"a": 4.517}, "sites": [["Zr", "3c", 0, 0.5, 0.5], ["Ti", "1a", 0, 0, 0], ["N", "1b", 0.5, 0.5, 0.5], ["N", "3d", 0.5, 0, 0]], "relaxed_in": "r²SCAN", "starting_structure": "an ordered model of a disordered alloy, made by putting other elements into a structure from the Materials Project or the Crystallography Open Database and relaxing it with the learned potential PET-OMat", "slab": {"atoms": 48, "thickness_A": 13.6, "surface_cell": {"a": 6.39, "b": 6.39, "gamma": 90.0}}}, "ground_state": {"method": "r²SCAN", "program": "dft", "energy_above_hull_meV_per_atom": 63, "magnetic_order": "antiferromagnetic", "kind_of_order_is_decided_in_this_method": false}, "notes_on_the_results": {"notes": ["The remaining notes are on the crystal's structure and ground state.", "The magnetic order is undecided, since the lowest states are too close to rank with confidence. Only some starts reach its moments, and DFT often gives such a metal moments that the real one lacks, so this one's may not be real."]}, "run_times": {"this_property": ["The learned potential PET-OMat, first guess at the structure, which DFT may not use (16 atoms): 12 s on 4 vCPUs (Intel Xeon).", "The learned potential PET-OMat, screening and relaxations of candidate slabs, 4 runs: from 26 s (at most 96 atoms, 1 face) to 64 s (at most 96 atoms, 6 faces) on 16 vCPUs, summing to 2.6 min.", "r²SCAN relaxation in a fixed cell, 4 runs (spin-polarised, cell with vacuum): from 95 s (48 atoms, 36 k-points, 5 steps) to 12 min (96 atoms, 16 k-points, 6 steps) on 16 vCPUs (AMD EPYC), summing to 17 min.", "r²SCAN single point, 5 runs (spin-polarised): from 17 s (16 atoms, 1,215 k-points) to 3.0 min (16 atoms, 1,188 k-points) on 16 vCPUs (AMD EPYC), summing to 7.2 min.", "r²SCAN single point (96 atoms, 36 k-points, spin-polarised, cell with vacuum): 8.1 min on 32 vCPUs (AMD EPYC).", "r²SCAN relaxation in a fixed cell, unfinished (96 atoms, 16 k-points, spin-polarised, cell with vacuum): 5.0 h on 16 vCPUs (AMD EPYC).", "Together these used 92 vCPU-hours.", "These runs were for 4 cuts of its faces together."]}}